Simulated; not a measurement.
{"formula": "K3LiHf2Te6", "space_group": "C2/m", "property": "electric field gradients and quadrupole couplings", "method": {"name": "r²SCAN+rVV10", "program": "dft", "known_error": "In our tests on 74 crystals, 83 quadrupole couplings of various elements lay typically 10% from the measured ones, and within 25% four times in five, though small ones can be far off."}, "notes": ["The gradients are for atoms at rest. Vzz is the tensor's principal value of largest size. A coupling is the size of eQVzz/h, for the isotope's tabulated quadrupole moment Q (Stone, IAEA, INDC(NDS)-0833, 2021). A site's number counts its element's sites in the structure's order.", "Spin–orbit coupling is left out, which can move the gradients at and beside Hf and Te. In our tests it moved some heavy elements' by next to nothing, and Bi's in Bi₂Se₃ by over half.", "The remaining notes are on the crystal's structure and ground state.", "The gap in r²SCAN+rVV10 is typically 20 to 30% too narrow, by our tests.", "With spin–orbit coupling a gap in r²SCAN+rVV10 is usually too narrow, so it needn't be nearer the real one than the gap without."], "structure": {"cell": {"a": 7.417, "b": 12.868, "c": 8.391, "beta": 107.08}, "sites": [["K", "2a", 0, 0, 0], ["K", "4g", 0, 0.3406, 0], ["Li", "2d", 0, 0.5, 0.5], ["Hf", "4h", 0, 0.168, 0.5], ["Te", "4i", 0.2187, 0, 0.6972], ["Te", "8j", 0.2418, 0.3256, 0.7018]], "relaxed_in": "r²SCAN+rVV10", "starting_structure": "a calculated one from the Alexandria database"}, "values": {"sites": {"K1": {"Vzz_1e21_V_per_m2": -1.54, "asymmetry": 0.18, "isotope": "39K", "quadrupole_coupling_size_MHz": 2.25, "highest_NQR_line_MHz": 1.13}, "K2": {"Vzz_1e21_V_per_m2": -1.25, "asymmetry": 0.33, "isotope": "39K", "quadrupole_coupling_size_MHz": 1.83, "highest_NQR_line_MHz": 0.931}, "Li": {"Vzz_1e21_V_per_m2": -0.012, "asymmetry": 0.4, "Vzz_axis": "at 31° to its shortest bond (to Te)", "isotope": "7Li", "quadrupole_coupling_size_MHz": 0.012, "highest_NQR_line_MHz": 0.006}, "Hf": {"Vzz_1e21_V_per_m2": -1.41, "asymmetry": 0.2, "isotope": "177Hf", "quadrupole_coupling_size_MHz": 115, "highest_NQR_line_MHz": 24.5}, "Te1": {"Vzz_1e21_V_per_m2": -6.94, "asymmetry": 0.59}, "Te2": {"Vzz_1e21_V_per_m2": -6.75, "asymmetry": 0.52}}}, "ground_state": {"method": "r²SCAN+rVV10", "program": "dft", "energy_above_hull_meV_per_atom": 0, "magnetic_order": "none"}, "run_times": {"this_property": ["r²SCAN+rVV10 single point with electric field gradients (12 atoms, 100 k-points): 14 s on 16 vCPUs (Intel Xeon)."]}}